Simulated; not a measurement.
{"material": "amorphous Mo₇₀W₃₀", "family": "amorphous metals", "design": {"base": "Mo", "second": "W", "second_percent": 30, "third": null, "third_percent": 0, "fourth": null, "fourth_percent": 0}, "nominal_atomic_percent": {"Mo": 70.0, "W": 30.0}, "method": "One cell of this glass, which learned potentials quenched from the melt and DFT then relaxed. One cell's values scatter about the glass's. So fast a quench leaves more disorder than a real glass has, and the composition may really crystallise or unmix. VASP then calculated the cells in r²SCAN at one k-point, without spin. A cell counts as relaxed if no force is over 0.15 eV/Å. For the moduli, our DFT code relaxed the atoms of this cell further, to a tolerance of 0.01 eV/Å, in r²SCAN at one k-point, at VASP's volume and with spin treated as in VASP. No atom moved by more than 0.02 Å. Our DFT code then relaxed the atoms again under each of six strains, at ±1%. A cell gives no moduli if an atom then moves by over 0.15 Å. One k-point is coarse for a metal, so a finer mesh could move the moduli either way. The moduli are Voigt's averages, an upper bound. Neighbours are counted within the mean of their solid-angle shells, and their means are over the atoms. The mean bond length averages each kind of bond's median. The formation energy is from the elements' crystals and molecules, whose runs had their own cutoff and k-meshes, with no correction.", "check_against_measurements": {"summary": "Against measurements on amorphous metals, this method's mean error, and its root-mean-square error in a change, were: density 3% high and 9% (31 cases); Young's modulus 9% low and 17% (58 cases, and 2 with no value). Over amorphous materials of all sorts, they were 1% high and 2% for 50 bond lengths, and 1% high and 13% for 53 coordination numbers. No formation energy or thermal conductivity was compared. Magnetisations were compared almost only for alloys rich in Fe, Co and Ni. The spins start parallel, so a dilute alloy can keep a moment here and really be no ferromagnet, as Co₄₅Y₅₅ did, with 0.12 T. Moduli for which DFT relaxed the atoms under strain, as here, weren't compared with measurements. In those that were, a learned potential proposed how the atoms shift, which relaxes them less fully, and so gives stiffer values. So this record's method is probably further below measured moduli, on average, than that comparison shows.", "properties": {"density": {"bar": "missed, with an error in a change of 9%, against a bar of 5.5% and 80% for predicting no change", "least_change_taken_as_resolved": "10%"}, "Young's modulus": {"bar": "unchecked", "least_change_taken_as_resolved": "22%"}}}, "atoms_in_the_cell": {"Mo": 70, "W": 30}, "density_g_per_cm3": 12.501, "youngs_modulus_gpa": 127.153, "mean_coordination": 12.92, "mean_bond_length_angstrom": 2.879, "formation_energy_ev_per_atom": 0.387, "bulk_modulus_gpa": 251.224, "shear_modulus_gpa": 44.91, "failures": [], "structure_from_the_learned_potential": {"cubic_cell_side_angstrom": 11.762, "positions_angstrom": {"Mo": [[5.731, 0.878, 2.01], [11.622, 7.115, 4.256], [7.458, 11.695, 11.048], [9.304, 8.975, 3.825], [8.52, 6.612, 4.718], [10.196, 9.636, 8.518], [8.385, 7.834, 7.618], [8.416, 4.334, 0.016], [6.637, 5.776, 6.825], [4.133, 4.454, 5.53], [0.687, 5.466, 2.421], [4.308, 9.045, 5.014], [7.09, 7.632, 2.444], [5.863, 6.876, 9.233], [8.137, 5.527, 9.245], [4.034, 5.028, 8.279], [10.676, 6.317, 8.72], [8.608, 9.23, 0.957], [0.888, 6.124, 11.052], [9.949, 1.024, 9.066], [3.38, 9.946, 7.88], [5.692, 3.156, 7.82], [2.037, 9.036, 3.076], [10.152, 4.703, 3.681], [10.188, 5.447, 6.244], [5.565, 5.446, 1.375], [10.037, 6.373, 11.25], [5.706, 3.218, 3.293], [8.524, 11.747, 1.772], [5.08, 0.981, 11.143], [10.118, 0.38, 6.616], [8.941, 2.479, 2.681], [5.758, 11.058, 6.125], [3.36, 2.622, 9.808], [0.558, 1.573, 10.963], [1.031, 10.701, 0.484], [6.886, 2.579, 0.756], [2.659, 1.421, 1.375], [7.922, 8.757, 10.16], [3.013, 6.304, 1.489], [1.338, 11.662, 3.063], [10.974, 9.866, 2.135], [11.258, 0.956, 1.436], [1.387, 5.995, 6.919], [2.924, 1.973, 4.322], [5.083, 1.753, 5.675], [11.062, 8.636, 10.88], [0.411, 7.767, 1.254], [2.945, 11.697, 10.23], [7.884, 10.884, 8.535], [10.06, 11.027, 11.159], [10.825, 3.937, 0.968], [7.806, 4.941, 2.525], [5.184, 9.885, 10.132], [1.787, 8.428, 6.0], [10.716, 3.748, 9.986], [6.669, 8.209, 5.175], [5.945, 8.985, 7.686], [3.521, 5.571, 10.808], [1.584, 3.743, 0.42], [5.091, 7.773, 11.647], [2.594, 11.038, 5.349], [6.14, 10.1, 0.933], [7.397, 3.763, 5.219], [7.49, 0.959, 4.388], [0.703, 10.726, 9.714], [9.449, 1.855, 11.613], [7.654, 2.358, 9.65], [1.445, 4.418, 9.245], [6.942, 10.25, 3.49]], "W": [[4.237, 3.363, 0.644], [0.378, 2.624, 3.122], [8.486, 10.139, 6.011], [2.506, 3.202, 6.996], [7.505, 6.728, 11.699], [3.343, 7.642, 9.051], [5.519, 0.33, 8.624], [11.703, 10.127, 4.79], [0.716, 10.678, 7.219], [5.934, 4.308, 10.443], [4.221, 7.076, 6.609], [2.44, 8.524, 11.381], [3.623, 10.625, 0.9], [0.992, 4.297, 4.987], [10.218, 0.289, 3.829], [7.632, 1.324, 6.925], [4.547, 8.351, 2.473], [9.76, 6.819, 2.03], [3.224, 0.804, 7.43], [0.721, 1.292, 5.602], [0.796, 1.468, 8.456], [11.447, 3.524, 7.375], [10.825, 8.176, 6.429], [5.409, 6.062, 4.019], [2.65, 6.624, 4.234], [4.326, 11.208, 3.445], [8.72, 3.628, 7.651], [0.843, 8.191, 8.69], [10.058, 2.67, 5.238], [3.089, 4.113, 2.933]]}}, "structure_relaxed_by_dft": {"cubic_cell_side_angstrom": 11.756, "positions_angstrom": {"Mo": [[5.618, 0.873, 2.124], [11.643, 7.168, 4.294], [7.412, 11.678, 11.056], [9.234, 9.079, 3.856], [8.529, 6.597, 4.745], [10.169, 9.676, 8.496], [8.428, 7.845, 7.632], [8.35, 4.331, 0.034], [6.71, 5.688, 6.858], [4.129, 4.401, 5.506], [0.652, 5.526, 2.405], [4.328, 8.914, 4.963], [7.015, 7.637, 2.489], [5.906, 6.843, 9.207], [8.241, 5.514, 9.23], [4.093, 4.945, 8.243], [10.87, 6.327, 8.748], [8.576, 9.255, 0.978], [0.856, 6.143, 11.044], [9.881, 1.108, 9.073], [3.485, 9.905, 7.821], [5.758, 3.073, 7.777], [1.973, 9.002, 3.08], [10.186, 4.744, 3.708], [10.206, 5.464, 6.303], [5.531, 5.41, 1.38], [10.011, 6.408, 11.323], [5.743, 3.23, 3.276], [8.476, 0.0, 1.85], [5.003, 0.939, 11.134], [10.176, 0.389, 6.662], [8.998, 2.567, 2.665], [5.755, 10.99, 6.12], [3.345, 2.61, 9.792], [0.556, 1.608, 10.978], [0.982, 10.685, 0.503], [6.789, 2.521, 0.785], [2.583, 1.408, 1.315], [8.01, 8.737, 10.147], [2.962, 6.305, 1.455], [1.364, 11.662, 3.077], [10.905, 9.898, 2.195], [11.226, 0.997, 1.434], [1.465, 5.955, 6.929], [3.0, 1.975, 4.244], [5.196, 1.596, 5.499], [11.011, 8.667, 10.857], [0.375, 7.841, 1.267], [2.882, 11.658, 10.102], [7.872, 10.926, 8.554], [9.98, 11.094, 11.203], [10.792, 3.954, 0.955], [7.807, 4.958, 2.549], [5.128, 9.832, 10.098], [1.856, 8.39, 6.088], [10.594, 3.769, 9.953], [6.701, 8.192, 5.282], [5.985, 8.973, 7.729], [3.478, 5.573, 10.78], [1.564, 3.762, 0.409], [5.09, 7.734, 11.61], [2.626, 11.017, 5.342], [6.11, 10.087, 0.896], [7.413, 3.742, 5.222], [7.72, 0.789, 4.334], [0.532, 10.787, 9.779], [9.387, 1.874, 11.601], [7.538, 2.392, 9.697], [1.448, 4.437, 9.264], [6.779, 10.172, 3.502]], "W": [[4.19, 3.303, 0.58], [0.44, 2.687, 3.077], [8.465, 10.153, 6.068], [2.485, 3.204, 6.995], [7.496, 6.783, 11.714], [3.369, 7.591, 8.989], [5.521, 0.373, 8.616], [11.735, 10.143, 4.839], [0.808, 10.719, 7.258], [5.921, 4.427, 10.449], [4.275, 6.965, 6.59], [2.358, 8.517, 11.28], [3.607, 10.649, 0.757], [0.998, 4.301, 4.962], [10.369, 0.384, 3.824], [7.636, 1.299, 6.852], [4.48, 8.311, 2.392], [9.67, 6.894, 2.124], [3.266, 0.807, 7.383], [0.786, 1.326, 5.613], [0.806, 1.496, 8.452], [11.439, 3.499, 7.381], [10.844, 8.192, 6.463], [5.437, 6.022, 4.012], [2.664, 6.588, 4.234], [4.219, 11.05, 3.359], [8.728, 3.572, 7.621], [0.863, 8.245, 8.698], [10.078, 2.667, 5.242], [3.099, 4.117, 2.9]]}}, "run_times": ["tight r²SCAN relaxation in our DFT code, 5 runs (100 atoms): 23 to 110 s each on 16 vCPUs (AMD EPYC, Intel Xeon).", "r²SCAN relaxations in our DFT code at a strain of each sign, 28 runs (100 atoms): 62 to 224 s each on 16 vCPUs (AMD EPYC, Intel Xeon)."]}